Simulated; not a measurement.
{"formula": "Hf4NbRh3", "space_group": "Pmmm", "property": "Bader charges", "method": {"name": "r²SCAN, with Bader's analysis of the density", "program": "our DFT code", "known_error": "In our tests on over 100 crystals, our DFT code's and VASP's mean charges of an element differed by 0.01 e in the median, and by about 0.3 e at most, in perchlorates, where our DFT code's match a calculation with all the electrons."}, "notes": ["Sites are numbered by element in the order of the structure's list, and are given only where an element's atoms differ by 0.05 e or more.", "A Bader charge is not an oxidation state: in a salt it's usually smaller, and in an alloy it also counts how the atoms share the space.", "Our own script averages the atoms' charges, and gives any maximum of the density on a bond between two like atoms of a non-metal or metalloid to those atoms.", "Electrons between the atoms, as in an electride, count as an atom's unless the density has a maximum there.", "The values leave out spin–orbit coupling."], "values": {"mean_charges_e": {"Hf": 1.34, "Nb": -0.45, "Rh": -1.64}, "charges_of_unlike_sites_e": {"Hf1": 1.05, "Hf2": 1.63, "Hf3": 1.34, "Rh1": -1.56, "Rh2": -1.68}, "mean_basin_volumes_Å3": {"Hf": 14.3, "Nb": 19.6, "Rh": 21.6}}, "structure": {"cell": {"a": 3.338, "b": 4.57, "c": 9.283}, "sites": [["Hf", "1a", 0, 0, 0], ["Hf", "1c", 0, 0, 0.5], ["Hf", "2r", 0, 0.5, 0.2559], ["Nb", "1f", 0.5, 0.5, 0], ["Rh", "1h", 0.5, 0.5, 0.5], ["Rh", "2s", 0.5, 0, 0.2622]], "relaxed_in": "r²SCAN", "starting_structure": "a calculated one from the Alexandria database"}, "ground_state": {"method": "r²SCAN", "program": "our DFT code", "energy_above_hull_meV_per_atom": 41, "magnetic_order": "none"}, "run_times": {"this_property": ["Our DFT code, r²SCAN single point with Bader charges (8 atoms, 616 k-points): 62 s on 4 vCPUs (AMD EPYC)."]}}